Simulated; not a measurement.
{"formula": "C8H12FeKN8", "space_group": "C2/c", "property": "electric field gradients and quadrupole couplings", "method": {"name": "r²SCAN+rVV10", "program": "dft", "known_error": "In our tests on 74 crystals, none a known magnet or with a U, 83 quadrupole couplings lay typically 10% from the measured ones, but small ones can be far off, and in four salts with nearly degenerate d orbitals Fe's Mössbauer splittings were mostly 1.6 to 3 times too large."}, "notes": ["The gradients are for atoms at rest. Vzz is the tensor's principal value of largest size. A coupling is the size of eQVzz/h, for the isotope's tabulated quadrupole moment Q (Stone, IAEA, INDC(NDS)-0833, 2021). A site's number counts its element's sites in the structure's order.", "The gradients are those of the magnetic state, whose order, uneven filling of the orbitals or slight distortion can give a site a gradient or an asymmetry that the structure's symmetry forbids. Where it makes a site's atoms differ, the largest is given. An NQR line leaves out the hyperfine field of that order, which would split it.", "Our tests had no ²H, and no ¹⁴N in a molecule. Where water or a CH₃, NH₃ or NH₄ group turns, a measured coupling is an average, and can be far smaller.", "The remaining notes are on the crystal's structure and ground state.", "Without a U, the gap in r²SCAN+rVV10 of a compound with moments on an open d shell can be several times too narrow.", "r²SCAN+rVV10 can choose the wrong magnetic order, or give one to a crystal that really has none."], "caution": "Some of these results are doubtful; see the notes after them.", "values": {"sites": {"K": {"Vzz_1e21_V_per_m2": 1.84, "asymmetry": 0.81, "isotope": "39K", "quadrupole_coupling_size_MHz": 2.68, "highest_NQR_line_MHz": 1.48}, "Fe": {"Vzz_1e21_V_per_m2": 11.9, "asymmetry": 0.19}, "C1": {"Vzz_1e21_V_per_m2": 3.99, "asymmetry": 0.05}, "C2": {"Vzz_1e21_V_per_m2": -5.8, "asymmetry": 0.04}, "C3": {"Vzz_1e21_V_per_m2": -5.9, "asymmetry": 0.04}, "C4": {"Vzz_1e21_V_per_m2": -5.8, "asymmetry": 0.02}, "N1": {"Vzz_1e21_V_per_m2": -7.34, "asymmetry": 0.17, "Vzz_axis": "towards a neighbouring C", "isotope": "14N", "quadrupole_coupling_size_MHz": 3.63, "highest_NQR_line_MHz": 2.88}, "N2": {"Vzz_1e21_V_per_m2": 1.98, "asymmetry": 0.42, "Vzz_axis": "towards a neighbouring C", "isotope": "14N", "quadrupole_coupling_size_MHz": 0.98, "highest_NQR_line_MHz": 0.837}, "N3": {"Vzz_1e21_V_per_m2": -7.23, "asymmetry": 0.18, "Vzz_axis": "towards a neighbouring C", "isotope": "14N", "quadrupole_coupling_size_MHz": 3.58, "highest_NQR_line_MHz": 2.84}, "N4": {"Vzz_1e21_V_per_m2": -7.52, "asymmetry": 0.14, "Vzz_axis": "towards a neighbouring C", "isotope": "14N", "quadrupole_coupling_size_MHz": 3.72, "highest_NQR_line_MHz": 2.92}, "H1": {"Vzz_1e21_V_per_m2": 2.77, "asymmetry": 0.08, "isotope": "2H", "quadrupole_coupling_size_MHz": 0.192, "highest_NQR_line_MHz": 0.148}, "H2": {"Vzz_1e21_V_per_m2": 2.76, "asymmetry": 0.03, "isotope": "2H", "quadrupole_coupling_size_MHz": 0.191, "highest_NQR_line_MHz": 0.145}, "H3": {"Vzz_1e21_V_per_m2": 2.76, "asymmetry": 0.07, "isotope": "2H", "quadrupole_coupling_size_MHz": 0.191, "highest_NQR_line_MHz": 0.147}, "H4": {"Vzz_1e21_V_per_m2": 2.69, "asymmetry": 0.03, "isotope": "2H", "quadrupole_coupling_size_MHz": 0.186, "highest_NQR_line_MHz": 0.141}, "H5": {"Vzz_1e21_V_per_m2": 2.74, "asymmetry": 0.09, "isotope": "2H", "quadrupole_coupling_size_MHz": 0.189, "highest_NQR_line_MHz": 0.146}, "H6": {"Vzz_1e21_V_per_m2": 3.17, "asymmetry": 0.03, "isotope": "2H", "quadrupole_coupling_size_MHz": 0.219, "highest_NQR_line_MHz": 0.165}}}, "structure": {"cell": {"a": 13.41, "b": 7.689, "c": 13.509, "beta": 108.28}, "sites": [["K", "4e", 0, 0.2049, 0.25], ["Fe", "4c", 0.25, 0.25, 0], ["C", "8f", 0.0869, 0.3748, 0.6447], ["C", "8f", 0.1294, 0.2, 0.0417], ["C", "8f", 0.1959, 0.1208, 0.8738], ["C", "8f", 0.1902, 0.4646, 0.9368], ["N", "8f", 0.0552, 0.171, 0.0661], ["N", "8f", 0.1348, 0.2265, 0.6064], ["N", "8f", 0.1648, 0.0395, 0.7975], ["N", "8f", 0.1549, 0.4033, 0.3996], ["H", "8f", 0.0147, 0.3297, 0.6568], ["H", "8f", 0.0836, 0.1823, 0.5368], ["H", "8f", 0.0695, 0.4778, 0.5867], ["H", "8f", 0.1494, 0.1271, 0.6607], ["H", "8f", 0.1417, 0.4211, 0.7175], ["H", "8f", 0.2045, 0.2588, 0.5952]], "relaxed_in": "r²SCAN+rVV10", "starting_structure": "a measured one from the Crystallography Open Database"}, "ground_state": {"method": "r²SCAN+rVV10", "program": "dft", "energy_above_hull_meV_per_atom": 181, "magnetic_order": "ferromagnetic", "kind_of_order_is_decided_in_this_method": false}, "notes_on_the_results": {"notes": ["By Löwdin's projections, N1's p orbital along the axis of Vzz holds 1.48 electrons, and the two across it 1.19 each on average; N3's p orbital along the axis of Vzz holds 1.48 electrons, and the two across it 1.19 each on average; N4's p orbital along the axis of Vzz holds 1.49 electrons, and the two across it 1.18 each on average. These counts move charge from anions to cations, so they compare only between sites with like neighbours, and to about 0.03 electron. In our tests such counts followed large changes of a gradient, but not always those of about 10%.", "Where the asymmetry is near 1, Vzz's sign and axis say little.", "The remaining notes are on the crystal's structure and ground state.", "Its volume ends 6% smaller than in the measured structure from which it began.", "The magnetic order is undecided, since the lowest states are too close to rank with confidence. The spins lie 7.7 Å or more apart and hardly couple, so they would be paramagnetic at all but the lowest temperatures."]}, "run_times": {"this_property": ["r²SCAN+rVV10 single point with electric field gradients (60 atoms, 72 k-points, spin-polarised): 1.7 min on 16 vCPUs (AMD EPYC).", "r²SCAN+rVV10 single point (60 atoms, 72 k-points, spin-polarised): 2.0 min on 16 vCPUs (AMD EPYC).", "Together these used 59 vCPU-minutes."]}}